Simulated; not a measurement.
{"property": "hyperfine couplings of a paramagnetic defect, as ESR and ENDOR would see them", "host": "4H-SiC", "formula": "SiC", "defect": "P on a site of Si next to vanadium (V, which isn't a vacancy) on a site of Si", "symbol": "P_Si–V_Si", "charge": 1, "spin_S": "1/2", "lies_on": "the quasi-cubic site of Si and the quasi-cubic site of Si", "method": "Every coupling is calculated by DFT, and not measured, in the plane-wave PAW program VASP 6.6.1 (a patched build), with the tensors as in Szász, Hornos, Marsman and Gali (Phys. Rev. B 88, 075202). Each is under its method's name: the screened hybrid HSE06; DD-PBE0, an unscreened hybrid with a share of 1/ε∞ = 0.151 of exact exchange (with ε∞ from r²SCAN in our DFT code); the meta-GGA r²SCAN; or the GGA PBEsol. With less exact exchange a trapped carrier tends to spread further. The cell has 160 sites, on r²SCAN's lattice from our DFT code, with the Γ point alone, a cutoff of 400 eV and the PAW files C, P_GW, Si_GW and V_pv. The starting structure and the spin came from an earlier search over sites, shapes and spins, in r²SCAN and HSE06 in our DFT code. HSE06 relaxed it at that spin, aiming at forces under 0.05 eV/Å. Each method was then made self-consistent at that one structure and spin, from HSE06's orbitals. To show the one k-point's error, which is probably smaller in the hybrids, PBEsol was also run on a 2×2×2 Monkhorst–Pack mesh. The contact term includes VASP's perturbative term for the core's polarisation at C and V, which VASP finds with a GGA's potential in every method. It leaves out the frozen core's polarisation at P and Si. The calculation is scalar-relativistic, with no spin–orbit coupling, and so has no g shift and no orbital term. It has no vibrations either. Nuclear spins, moments and abundances are from EasySpin's table, after Stone (IAEA INDC(NDS)-0658 and 0650). For V the quadrupole moment is from Stone's later table (INDC(NDS)-0833).", "lab_check": "For transition-metal guests' own nuclei, the method missed its check against 28 measured couplings: HSE06's median error in a coupling's size was 39%, with 8 within 30%. DD-PBE0's was 39%, r²SCAN's 51% and PBEsol's 48%. Even the 16 d³ and d⁵ ions of V to Fe, which have little orbital moment, were all too small in size in HSE06, by 30 to 57%. The 5 d⁷ and d⁸ ions of Co, Ni and Cu, whose orbital term is left out, were all too large, by 15 to 216%. For nuclei other than transition-metal guests' own, the method passed its check against 73 measured couplings of 45 centres: HSE06's median error in a coupling's size was 7%, with 65 within 30%. DD-PBE0's was 7%, r²SCAN's 10% and PBEsol's 19%. HSE06's median error in 16 measured quadrupole couplings' sizes was 8%, and 58 of 71 centres had the point group of their source's model. Signs weren't checked, and many of the measured values were read from abstracts or from others' tables. Another 8 measured centres have no finished calculation.", "known_error": "In tests in HSE06 on a few centres, the largest coupling of the atom with the most spin changed by up to 7% in a cell twice as large (5 centres, in SiC, AlN, Si₃N₄ and HfO₂), by up to 3% with a higher cutoff and finer grids (9 centres), and by under 1% when relaxed further (10). In the first two of those tests, weaker couplings changed by up to 11% and 6%. All of those were at the Γ point. For five more centres in smaller cells of InGaZnO₄, In₂O₃ and ZnO, three of them at a mean-value point, the higher cutoff and finer grids changed none by over 4%. In narrower gaps the spin reaches further, and the errors are larger: for Se⁺ in Si, in PBEsol, 512 sites on a mesh changed the nearest Si's coupling by about 20%, and a weaker one by over a factor of two. Each PAW file was tested on a few small radicals or free ions, against all-electron X2C in PySCF in the same functional, with the coupling's operator by our own code. Each isotope below has VASP's error in a for the worst test with s-like spin, and for the worst with pure p or d spin, whose a comes from polarisation alone, where there was such a test. Those errors are percentages of the all-electron HSE06 value, and a positive one lies on the side away from zero. With p or d spin, much of r²SCAN's and PBEsol's difference from HSE06 in a is this error in the core's treatment, so b and the atoms' spins compare the functionals more fairly. The field gradients weren't tested in that way. Quadrupole couplings of B, Zn, Ga, Ge and In may be somewhat off. Searching 61 defects again, with three times the random moves, found a lower state at 7 of their 183 stable charges (4%).", "definitions": "Couplings are for H = S·A·I, with the state's whole spin S, and include the sign of the isotope's magnetic moment. The isotropic part a is the contact term. The axial part b is half of the dipolar principal value of largest size, so an axial tensor has a + 2b along its axis and a − b across it. At g = 2, 28.0 MHz splits a line by 1 mT. Vzz is the electric field gradient's principal value of largest size, and η is |Vxx − Vyy|/|Vzz|. In the methods other than HSE06, b and Vzz are from the principal values whose axes lie nearest to HSE06's. An atom's spin is the net spin, in electrons, of all the space that is nearer to it than to any other atom, so a vacancy's is shared among its neighbours. The parts by angular momentum are those within its PAW sphere, which misses much of a diffuse orbital and can take in some of a neighbour's. Places are in Å from the defect's middle. They and the axes are in the Cartesian frame of the primitive cell below. A small v is a vacancy.", "notes": ["Spin lies in the d shell of V. Except in high-spin d⁵ and octahedral d³, the missing orbital term can change its couplings by up to a factor of three, or even their sign."], "structure_in_HSE06": {"in_words": "One P lies on a 4-fold site of Si, with 4 C at 1.78 to 1.82 Å. One V lies on a 4-fold site of Si, with 4 C at 1.95 to 2.00 Å. Those two atoms are 3.12 Å apart.", "atoms_as_element_x_y_z_spin": ["P 0.78 1.35 0.03 0.01", "V -0.78 -1.35 -0.03 1.02", "C 0.84 -0.32 -0.60 -0.01", "C 2.26 2.21 -0.57 0.00", "C -0.71 2.19 -0.57 0.00", "C 0.77 1.33 1.85 0.00", "C -2.38 -0.41 -0.64 -0.02", "C -0.78 -3.21 -0.61 -0.02", "C -0.77 -1.36 1.96 -0.01"]}, "spin_on_all_atoms_by_element": {"HSE06": {"C": -0.08, "P": 0.01, "Si": 0.05, "V": 1.02}, "DD-PBE0": {"C": -0.05, "P": 0.01, "Si": 0.06, "V": 0.98}, "r²SCAN": {"C": -0.05, "P": 0.01, "Si": 0.07, "V": 0.97}, "PBEsol": {"C": 0.0, "P": 0.01, "Si": 0.08, "V": 0.9}, "PBEsol on the mesh": {"C": 0.0, "P": 0.01, "Si": 0.08, "V": 0.91}}, "isotopes": {"⁵¹V": {"I": "7/2", "γ/2π_MHz/T": 11.213, "Q_barn": -0.052, "natural_abundance_percent": 99.75, "tests_on_radicals": {"with pure d spin": {"all_electron_a_in_HSE06_MHz": -278, "VASP's_error_percent": {"HSE06": 1, "PBEsol": 5}}}}, "³¹P": {"I": "1/2", "γ/2π_MHz/T": 17.251, "natural_abundance_percent": 100.0, "tests_on_radicals": {"with s-like spin": {"all_electron_a_in_HSE06_MHz": 1159, "VASP's_error_percent": {"HSE06": 2, "r²SCAN": -4, "PBEsol": 3}}, "with pure p spin": {"all_electron_a_in_HSE06_MHz": 131, "VASP's_error_percent": {"HSE06": 14, "r²SCAN": -21, "PBEsol": 31}}, "VASP's_error_in_b_in_HSE06_percent": -1}}, "²⁹Si": {"I": "1/2", "γ/2π_MHz/T": -8.465, "natural_abundance_percent": 4.6832, "tests_on_radicals": {"with s-like spin": {"all_electron_a_in_HSE06_MHz": -416, "VASP's_error_percent": {"HSE06": 1, "r²SCAN": -5, "PBEsol": 2}}, "with pure p spin": {"all_electron_a_in_HSE06_MHz": -145, "VASP's_error_percent": {"HSE06": 3, "r²SCAN": -15, "PBEsol": 8}}, "VASP's_error_in_b_in_HSE06_percent": -1}}, "¹³C": {"I": "1/2", "γ/2π_MHz/T": 10.708, "natural_abundance_percent": 1.07, "tests_on_radicals": {"with s-like spin": {"all_electron_a_in_HSE06_MHz": 288, "VASP's_error_percent": {"HSE06": 1, "r²SCAN": 9, "PBEsol": 5}}, "with pure p spin": {"all_electron_a_in_HSE06_MHz": 83.2, "VASP's_error_percent": {"HSE06": 5, "r²SCAN": 40, "PBEsol": 19}}, "VASP's_error_in_b_in_HSE06_percent": 3}}}, "about_the_shells": "No symmetry was imposed on the runs. The approximate point group has those of the crystal's operations that keep the nearby atoms within 0.07 Å (0.2 Å in a flexible network, if its bonds match), and the main spins and their couplings within 15%, in HSE06 or on a mesh if one was run. Spins and tensors are averaged over it, since the supercell and its k-point often have less symmetry than the defect. Where they split like nuclei by more than that, the group found is too low. A shell is the nuclei of one element that lie about as far from the defect's middle and whose principal values match within about 5% of the largest, by symmetry or by chance. Its values are their mean, and its place, neighbours and axis are those of one of them. Only the defect's own atoms, those with the most spin and the most strongly coupled are given, and none that lies nearly as close to the defect's image in the next cell. The values are for one frozen structure, whose spin can be gathered on fewer atoms than ESR finds. A real centre that hops or tunnels between like distortions shows their average, and one on another of the host's sites may differ.", "approximate_point_group": "C1", "shells": [{"nucleus": "⁵¹V", "count": 1, "role": "the defect's own and the one with the most spin in HSE06", "place_Å": "-0.78 -1.35 -0.03", "neighbours": "4 C at 1.95 to 2.00 Å", "spin_on_each_atom": {"HSE06": 1.019, "DD-PBE0": 0.98, "r²SCAN": 0.973, "PBEsol": 0.9, "PBEsol on the mesh": 0.905}, "spin_in_its_sphere_in_HSE06": {"s": 0.009, "d": 0.992}, "isotropic_a_MHz": {"HSE06": -60.9, "DD-PBE0": -59.1, "PBEsol": -57.1, "PBEsol on the mesh": -55.6}, "core's_part_of_a_in_HSE06_MHz": -251, "axial_b_MHz": {"HSE06": -81.8, "DD-PBE0": -79.8, "r²SCAN": -75.2, "PBEsol": -72.4, "PBEsol on the mesh": -63.4}, "principal_values_in_HSE06_MHz": [-225, 96.1, -54.3], "quadrupole_coupling_eQVzz/h_MHz": {"HSE06": -7.18, "DD-PBE0": -6.95, "r²SCAN": -6.69, "PBEsol": -6.17, "PBEsol on the mesh": -5.5}, "η_in_HSE06": 0.79}, {"nucleus": "³¹P", "count": 1, "role": "the defect's own", "place_Å": "0.78 1.35 0.03", "from_the_nearest_atom_with_the_most_spin_Å": 3.12, "neighbours": "4 C at 1.78 to 1.82 Å", "spin_on_each_atom": {"HSE06": 0.009, "DD-PBE0": 0.011, "r²SCAN": 0.013, "PBEsol": 0.015, "PBEsol on the mesh": 0.015}, "spin_in_its_sphere_in_HSE06": {"s": 0.004, "p": 0.007, "d": -0.001}, "isotropic_a_MHz": {"HSE06": 76.1, "DD-PBE0": 88.8, "r²SCAN": 106, "PBEsol": 135, "PBEsol on the mesh": 138}, "axial_b_MHz": {"HSE06": 5.22, "DD-PBE0": 5.48, "r²SCAN": 5.85, "PBEsol": 6.14, "PBEsol on the mesh": 6.29}, "principal_values_in_HSE06_MHz": [86.6, 71.3, 70.5], "axis_of_b_in_HSE06": "-0.01 0.97 0.24"}, {"nucleus": "²⁹Si", "count": 1, "place_Å": "-2.33 -0.44 -2.51", "from_the_nearest_atom_with_the_most_spin_Å": 3.06, "neighbours": "4 C at 1.88 to 1.89 Å", "spin_on_each_atom": {"HSE06": 0.009, "DD-PBE0": 0.009, "r²SCAN": 0.01, "PBEsol": 0.01, "PBEsol on the mesh": 0.011}, "spin_in_its_sphere_in_HSE06": {"s": 0.003, "p": 0.005}, "isotropic_a_MHz": {"HSE06": -30.6, "DD-PBE0": -33.2, "r²SCAN": -35.5, "PBEsol": -40.2, "PBEsol on the mesh": -40.5}, "axial_b_MHz": {"HSE06": -1.93, "DD-PBE0": -1.91, "r²SCAN": -1.85, "PBEsol": -1.78, "PBEsol on the mesh": -1.97}, "principal_values_in_HSE06_MHz": [-34.5, -28.9, -28.5], "axis_of_b_in_HSE06": "0.15 -0.06 0.99"}, {"nucleus": "²⁹Si", "count": 1, "place_Å": "0.77 -2.24 2.56", "from_the_nearest_atom_with_the_most_spin_Å": 3.15, "neighbours": "4 C at 1.87 to 1.89 Å", "spin_on_each_atom": {"HSE06": 0.009, "DD-PBE0": 0.01, "r²SCAN": 0.011, "PBEsol": 0.012, "PBEsol on the mesh": 0.012}, "spin_in_its_sphere_in_HSE06": {"s": 0.003, "p": 0.005}, "isotropic_a_MHz": {"HSE06": -27.9, "DD-PBE0": -30.2, "r²SCAN": -33.2, "PBEsol": -36.3, "PBEsol on the mesh": -35.2}, "axial_b_MHz": {"HSE06": -1.9, "DD-PBE0": -1.93, "r²SCAN": -1.94, "PBEsol": -1.96, "PBEsol on the mesh": -2.08}, "principal_values_in_HSE06_MHz": [-31.7, -26.2, -25.9], "axis_of_b_in_HSE06": "0.74 -0.53 0.41"}, {"nucleus": "²⁹Si", "count": 1, "place_Å": "-2.34 -4.03 0.03", "from_the_nearest_atom_with_the_most_spin_Å": 3.1, "neighbours": "4 C at 1.87 to 1.89 Å", "spin_on_each_atom": {"HSE06": 0.009, "DD-PBE0": 0.009, "r²SCAN": 0.011, "PBEsol": 0.012, "PBEsol on the mesh": 0.012}, "spin_in_its_sphere_in_HSE06": {"s": 0.003, "p": 0.005}, "isotropic_a_MHz": {"HSE06": -25.1, "DD-PBE0": -27.4, "r²SCAN": -30.8, "PBEsol": -34.8, "PBEsol on the mesh": -34.9}, "axial_b_MHz": {"HSE06": -1.99, "DD-PBE0": -2.06, "r²SCAN": -2.1, "PBEsol": -2.27, "PBEsol on the mesh": -2.36}, "principal_values_in_HSE06_MHz": [-29.1, -23.3, -22.9], "axis_of_b_in_HSE06": "0.74 0.60 -0.29"}, {"nucleus": "¹³C", "count": 1, "place_Å": "-0.77 -1.36 1.96", "from_the_nearest_atom_with_the_most_spin_Å": 1.98, "neighbours": "3 Si at 1.87 to 1.88 Å and 1 V at 1.98 Å", "spin_on_each_atom": {"HSE06": -0.013, "DD-PBE0": -0.008, "r²SCAN": -0.007, "PBEsol": -0.001, "PBEsol on the mesh": -0.002}, "spin_in_its_sphere_in_HSE06": {"s": -0.003, "p": -0.018}, "isotropic_a_MHz": {"HSE06": -20.0, "DD-PBE0": -17.7, "r²SCAN": -16.6, "PBEsol": -15.3, "PBEsol on the mesh": -15.6}, "core's_part_of_a_in_HSE06_MHz": 3.23, "axial_b_MHz": {"HSE06": 0.97, "DD-PBE0": 0.88, "r²SCAN": 0.93, "PBEsol": 0.82, "PBEsol on the mesh": 0.87}, "principal_values_in_HSE06_MHz": [-21.8, -20.1, -18.0]}, {"nucleus": "²⁹Si", "count": 2, "place_Å": "-2.32 -2.24 2.55", "from_the_nearest_atom_with_the_most_spin_Å": 3.13, "neighbours": "4 C at 1.88 to 1.90 Å", "spin_on_each_atom": {"HSE06": 0.005, "DD-PBE0": 0.006, "r²SCAN": 0.007, "PBEsol": 0.007, "PBEsol on the mesh": 0.006}, "spin_in_its_sphere_in_HSE06": {"s": 0.002, "p": 0.003}, "isotropic_a_MHz": {"HSE06": -18.9, "DD-PBE0": -20.8, "r²SCAN": -25.3, "PBEsol": -25.2, "PBEsol on the mesh": -20.4}, "axial_b_MHz": {"HSE06": -1.12, "DD-PBE0": -1.16, "r²SCAN": -1.27, "PBEsol": -1.19, "PBEsol on the mesh": -0.98}, "principal_values_in_HSE06_MHz": [-21.1, -18.0, -17.6], "axis_of_b_in_HSE06": "0.70 0.54 -0.46"}, {"nucleus": "¹³C", "count": 1, "place_Å": "-0.78 -3.21 -0.61", "from_the_nearest_atom_with_the_most_spin_Å": 1.95, "neighbours": "3 Si at 1.87 to 1.89 Å and 1 V at 1.95 Å", "spin_on_each_atom": {"HSE06": -0.024, "DD-PBE0": -0.018, "r²SCAN": -0.019, "PBEsol": -0.007, "PBEsol on the mesh": -0.006}, "spin_in_its_sphere_in_HSE06": {"s": -0.003, "p": -0.023}, "isotropic_a_MHz": {"HSE06": -19.2, "DD-PBE0": -16.8, "r²SCAN": -17.4, "PBEsol": -14.2, "PBEsol on the mesh": -14.2}, "core's_part_of_a_in_HSE06_MHz": 4.45, "axial_b_MHz": {"HSE06": 1.02, "DD-PBE0": 0.82, "r²SCAN": 0.9, "PBEsol": 0.65, "PBEsol on the mesh": 0.77}, "principal_values_in_HSE06_MHz": [-21.0, -19.5, -17.2], "axis_of_b_in_HSE06": "0.93 0.20 -0.30"}], "agreement_between_methods": {"about": "Each is against HSE06. The overlap is 1 − Σ|s − s′|/Σ(|s| + |s′|) over all atoms, and is 1 where their spins are the same. The counts and the mean are over the shells above that have a principal value of 5 MHz or more in HSE06, and the mean is of the changes' sizes, in the principal value whose axis lies nearest to that of HSE06's largest.", "DD-PBE0": {"overlap_of_the_atoms'_spins": 0.97, "shells_with_the_same_sign_of_a": "8 of 8", "same_strongest_shell": true, "mean_change_in_the_largest_principal_value_percent": 9}, "r²SCAN": {"overlap_of_the_atoms'_spins": 0.96, "shells_with_the_same_sign_of_a": "8 of 8", "same_strongest_shell": true, "mean_change_in_the_largest_principal_value_percent": 21}, "PBEsol": {"overlap_of_the_atoms'_spins": 0.89, "shells_with_the_same_sign_of_a": "8 of 8", "same_strongest_shell": true, "mean_change_in_the_largest_principal_value_percent": 32}}, "host_crystal": {"space_group": "P6_3mc", "primitive_cell_Å": ["3.0779 0.0000 0.0000", "-1.5390 2.6655 0.0000", "0.0000 0.0000 10.0772"], "supercell_matrix": [[0, 4, 0], [2, -1, -1], [-5, -2, 0]], "nearest_image_Å": 12.3}, "run_times": ["a rough start in PBEsol or PBEsol+U, an HSE06 relaxation, and the couplings in HSE06 and then in the three other methods, and in PBEsol on a mesh, in VASP (160 atoms): 4,988 s on 16 vCPUs (AMD EPYC)."]}